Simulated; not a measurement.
{"subject": "Segregation of S to the coincidence interface of Ru(0001) with Ta-terminated WC-type TaN(0001)", "series": ["Guests at the coincidence interface of Ru(0001) with Ta-terminated WC-type TaN(0001), in which the guest changes", "S at the interfaces of Ru (hcp), in which the other material or the faces that meet changes"], "method": "Plane-wave PAW r²SCAN, at a cutoff of 510 eV, with no spin–orbit coupling, zero-point energy or entropy. The periodic cell has 187 sites and one guest for every 1.01 nm² of the interface, 10.8 Å from its images. Its size is fixed, and its second interface, whose atoms are held, is 13.0 Å away across the Ru. The learned potential PET-MAD proposed forms at the interface from 72 starts. r²SCAN relaxed 8 of those forms, mostly the likeliest to be lowest. The perfect crystal, in a cell of 96 sites, was searched likewise. The starts had the guest both on sites and in holes, and an atom that it replaces goes to the perfect crystal. A guest beside a vacancy wasn't tried, and a large one may lie lower there. Nor was it tried on the sites of the TaN or inside that, where it may lie lower. Relaxations ran to 0.015 eV/Å, looser than the program's default, on 4 k-points with a Gaussian smearing of 0.25 eV. Each energy is a single point on 25 k-points, at a smearing of 0.15 eV, with a search for lower electronic states, extrapolated to no smearing. In those the program solves a few k-points and interpolates to the rest, which isn't its default, and the search's trials take a coarser mesh. The other cells' meshes are about as dense. The other methods are such single points on r²SCAN's lowest structures, scaled to their own volume of Ru: PBEsol (480 eV, lengths × 0.9954) and RPBE (480 eV, lengths × 1.0116). Neighbours are an element's atoms up to 1.25 times as far as its nearest. A segregation energy is a form's energy less that of the guest's lowest form in the perfect crystal, so a negative one means that the interface binds it. Whether the guest would dissolve or precipitate isn't tested.", "known_errors": "In our tests on 6 cases at interfaces, twice the area moved the lowest segregation energy by 0.04 eV on average (8% of the mean size, and at most 0.11 eV), and the change in the work of separation by 0.07 eV on average (8% of the mean size, and at most 0.18 eV). Harder searches on other potentials found a form over 0.05 eV lower, in the bulk or at the interface, in none of 20 random cases, and on the faces in 4 of 20. None of those tests had a compound wire or SiO2. ", "lab_check": "Too few measurements could be compared to pass or fail our segregation energies at interfaces. Against the only one, a loosely measured enthalpy at Al's interface with Al₂O₃, r²SCAN bound the guest too weakly, by 57% of the measured size.", "clean_interface": {"method": "r²SCAN", "surface_cells_of_wire_and_partner": [16, 13], "angle_between_their_shortest_lattice_vectors_deg": 13.9, "wire_strain_percent": 0, "partner_principal_strains_percent": [2.2, 2.2], "wire_thickness_A": 13.0, "partner_thickness_A": 10.9, "wire_atoms_in_a_full_layer": 16, "wire_atoms_added_at_the_interface": 0, "wires_outer_layers": [{"atoms": 16, "spacing_from_the_partners_first_layer_A": 2.29}], "pairs_across_the_interface": {"Ru-N": {"shortest_A": 3.73}, "Ru-Ta": {"shortest_A": 2.5, "within_3.79_A": {"pairs_per_nm2": 53.3, "mean_A": 3.03}}}, "work_of_separation_J_m2": 5.61, "work_of_parting_one_layer_within_the_wire_J_m2": 4.87, "found_by": "learned potentials' searches over translations and the number of the wire's atoms, with the lowest forms relaxed in r²SCAN. The orientation and termination were chosen, and the interface was kept sharp."}, "in_the_perfect_crystal": [{"form": "in place of Ru", "r²SCAN": {"site_without_the_guest": {"neighbours": "12 Ru at a mean 2.67 Å", "Voronoi_volume_A3": 13.5}, "guest_off_that_site_A": 0.47, "guest_to_neighbours_A": {"Ru": [2.36, 2.37, 2.53, 2.53, 2.54, 2.54, 2.8, 2.81]}, "guest_Voronoi_volume_A3": 13.7, "largest_move_of_the_host_A": 0.06, "guest_Bader_charge_e": -0.56}}], "at_the_interface": [{"form": "in place of Ru, 1.2 Å from the plane", "such_places_per_nm2": 2.96, "r²SCAN": {"site_without_the_guest": {"neighbours": "1 Ta at a mean 2.50 Å and 9 Ru at a mean 2.66 Å", "Voronoi_volume_A3": 14.2}, "guest_off_that_site_A": 0.47, "guest_to_neighbours_A": {"Ru": [2.3, 2.33, 2.42, 2.49, 2.67, 2.68, 2.84], "Ta": [2.52]}, "guest_Voronoi_volume_A3": 13.3, "largest_move_of_the_host_A": 0.26, "guest_Bader_charge_e": -0.74, "segregation_energy_eV": -1.83}}, {"form": "in place of Ru, 1.2 Å from the plane", "such_places_per_nm2": 2.96, "r²SCAN": {"site_without_the_guest": {"neighbours": "2 Ta at a mean 2.83 Å and 9 Ru at a mean 2.68 Å", "Voronoi_volume_A3": 14.3}, "guest_to_neighbours_A": {"Ru": [2.37, 2.37, 2.38, 2.4, 2.5, 2.82, 2.85], "Ta": [2.65, 3.26]}, "guest_Voronoi_volume_A3": 13.4, "largest_move_of_the_host_A": 0.52, "guest_Bader_charge_e": -0.7, "segregation_energy_eV": -1.35}}, {"form": "interstitial, on the plane", "such_places_per_nm2": 0.99, "r²SCAN": {"nearest_site_of_the_clean_cell_A": 1.94, "guest_to_neighbours_A": {"Ru": [2.16, 2.16, 2.16], "Ta": [2.36, 2.36, 2.36]}, "guest_Voronoi_volume_A3": 12.0, "largest_move_of_the_host_A": 0.24, "guest_Bader_charge_e": -1.06, "segregation_energy_eV": -1.11}}, {"form": "in place of Ru, 0.8 Å from the plane", "such_places_per_nm2": 2.96, "r²SCAN": {"site_without_the_guest": {"neighbours": "3 Ta at a mean 2.89 Å and 9 Ru at a mean 2.70 Å", "Voronoi_volume_A3": 14.5}, "guest_off_that_site_A": 0.63, "guest_to_neighbours_A": {"Ru": [2.35, 2.4, 2.42, 2.87, 2.92], "Ta": [2.47, 2.62, 2.69]}, "guest_Voronoi_volume_A3": 14.4, "largest_move_of_the_host_A": 0.16, "guest_Bader_charge_e": -0.9, "segregation_energy_eV": -1.09}}, {"form": "in place of Ru, 1.1 Å from the plane (the roomiest site)", "such_places_per_nm2": 2.96, "r²SCAN": {"site_without_the_guest": {"neighbours": "3 Ta at a mean 2.90 Å and 9 Ru at a mean 2.70 Å", "Voronoi_volume_A3": 14.5}, "guest_off_that_site_A": 0.59, "guest_to_neighbours_A": {"Ru": [2.35, 2.36, 2.42, 2.49, 2.58, 2.8], "Ta": [2.54]}, "guest_Voronoi_volume_A3": 14.2, "largest_move_of_the_host_A": 0.13, "guest_Bader_charge_e": -0.71, "segregation_energy_eV": -1.0}}, {"form": "in place of Ru, 3.3 Å from the plane", "such_places_per_nm2": 2.96, "r²SCAN": {"site_without_the_guest": {"neighbours": "12 Ru at a mean 2.67 Å", "Voronoi_volume_A3": 13.4}, "guest_off_that_site_A": 0.39, "guest_to_neighbours_A": {"Ru": [2.38, 2.4, 2.41, 2.41, 2.55, 2.75, 2.8, 2.85, 2.85]}, "guest_Voronoi_volume_A3": 13.4, "largest_move_of_the_host_A": 0.36, "guest_Bader_charge_e": -0.57, "segregation_energy_eV": -0.75}}, {"form": "in place of Ru, 3.4 Å from the plane (the tightest site)", "such_places_per_nm2": 0.99, "r²SCAN": {"site_without_the_guest": {"neighbours": "12 Ru at a mean 2.66 Å", "Voronoi_volume_A3": 13.2}, "guest_off_that_site_A": 0.45, "guest_to_neighbours_A": {"Ru": [2.3, 2.3, 2.31, 2.76, 2.77, 2.77, 2.83, 2.84, 2.84]}, "guest_Voronoi_volume_A3": 13.4, "largest_move_of_the_host_A": 0.09, "guest_Bader_charge_e": -0.54, "segregation_energy_eV": -0.57}}], "lowest_form": {"segregation_energy_eV": {"r²SCAN": -1.83, "PBEsol": -1.83, "RPBE": -1.65}, "agreement": "The methods agree on the sign. In r²SCAN, PBEsol and RPBE the interface binds the guest. They span 0.18 eV, or 10% of the largest."}, "cohesion": {"method": "The cell is parted between its two materials by 13 Å of vacuum, with a dipole correction, and relaxed. The change in the work of separation is the guest's energy on the faces less that in its lowest form at the interface (Rice and Wang's measure), so a positive one strengthens it and a negative one embrittles it. This is ideal brittle parting, with no plasticity, and it matters only as far as the guest gathers there. r²SCAN relaxed 5 of the potential's forms on the faces. The two materials stay joined at the cell's second interface.", "lab_check": "This sort missed its lab check, of the sign of a guest's effect on adhesion. With the guest in the lowest form that counted on either face, r²SCAN (in some cases r²SCAN+rVV10) had the right sign in 12 of 13 cases where it lowers a measured adhesion, and in 6 of 11 where it raises one (3 of 11 before we found values on oxides' faces unsound, and stopped counting them). With the guest kept on the wire's face those were 9 of 13 and 9 of 11. Most of the measurements are loose, and a bare face can be far more reactive than a real one.", "doubts": ["Some of these results are doubtful; see the notes after them."], "with_the_guest_on_the_face_of_the_wire": {"form": "added, 1.6 Å beyond the outermost plane of the face of Ru", "r²SCAN": {"guest_to_neighbours_A": {"Ru": [2.3, 2.3, 2.3]}, "largest_move_of_the_host_A": 0.13, "guest_Bader_charge_e": -0.51, "change_in_work_function_eV": 0.04, "segregation_energy_eV": -4.81}, "change_in_work_of_separation_eV_per_guest": {"r²SCAN": -2.98, "PBEsol": -2.76, "RPBE": -2.91}}, "with_the_guest_on_the_face_of_the_other_material": {"form": "added, 1.7 Å beyond the outermost plane of the face of TaN", "r²SCAN": {"guest_to_neighbours_A": {"Ta": [2.47, 2.47, 2.47], "N": [3.14]}, "largest_move_of_the_host_A": 0.06, "guest_Bader_charge_e": -1.06, "change_in_work_function_eV": 0.04, "segregation_energy_eV": -6.13}}, "notes_on_the_results": {"doubts": ["In r²SCAN, on the faces, the cell without the guest is magnetic, which may be an artefact.", "The clean Ru parts more easily within itself, so this isn't where the joint would break, and its own atoms may also gain by staying on the other face."]}}, "structure": {"about": "The lowest form at the interface, relaxed in r²SCAN, in Å, from the guest outwards. The interface is normal to z.", "cell": [[10.817, 0.0, 0.0], [-5.409, 9.368, 0.0], [-5.409, 3.123, 23.869]], "atoms": "S 0.00 0.00 0.00; Ru 1.26 -0.70 -1.79; Ru -1.50 -0.67 -1.65; Ru -0.11 1.68 -1.74; Ru 1.11 -2.18 0.47; Ta 0.20 0.04 2.51; Ru 1.30 2.30 0.37; Ru 2.65 0.02 0.39; Ru -1.61 -2.28 0.49; Ru -2.90 0.21 0.49; Ru -1.36 2.58 0.41; Ru -0.16 -3.03 -1.70; Ru 2.63 1.64 -1.73; Ru -2.79 1.72 -1.70; Ru -0.14 0.11 -3.86; Ta -2.70 -0.77 2.75; Ta -0.57 -2.89 2.74; Ta -2.03 2.14 2.75; Ta 2.31 -2.15 2.70; Ta 0.98 3.02 2.72; Ta 3.10 0.86 2.70; Ru 2.55 -3.00 -1.71; Ru 3.96 -0.69 -1.72; N -1.46 0.49 4.14; N 0.63 -1.63 4.14; Ru -2.84 -3.04 -1.70; Ru 1.26 3.97 -1.73; N 1.42 1.25 4.11; Ru -4.15 -0.65 -1.70; Ru 3.98 -2.24 0.44; Ru -0.14 -4.56 0.48; Ru 1.20 -2.24 -3.85; Ru -1.46 4.04 -1.73; Ru 2.59 0.12 -3.87; Ru -1.50 -2.22 -3.82; Ru 1.23 2.45 -3.85; Ru -2.82 0.13 -3.82; Ru -1.48 2.47 -3.85; Ru -4.07 2.53 0.47; Ru 2.63 -4.51 0.43; Ru 2.57 4.66 0.45; N -2.27 -2.41 4.20; N -0.68 3.38 4.17; Ru -5.50 0.07 0.42; N 3.53 -0.91 4.16; Ta 0.21 0.03 5.54; Ta -3.52 -3.55 2.70; Ta -4.86 1.46 2.71; Ta -1.12 5.03 2.70; Ru 3.92 -2.23 -3.83; Ru -0.13 -4.56 -3.83; Ru -5.49 1.69 -1.70; Ru 3.94 2.45 -3.82; Ta 5.18 -1.42 2.72; N -4.38 -0.22 4.17; Ru -4.18 4.04 -1.70; N -3.59 2.66 4.21; Ru 1.20 -0.65 -6.00; Ru -4.17 2.47 -3.81; Ru -1.50 -0.67 -5.99; Ta -2.70 -0.71 5.59; Ru -0.15 1.69 -6.02; N 2.67 -3.82 4.18; Ta -1.88 2.18 5.59; N 2.27 4.13 4.19; Ta -0.62 -2.85 5.59; Ru 5.29 -3.01 -1.71; Ta 1.02 2.91 5.58; Ta 2.29 -2.12 5.58; Ta 3.11 0.75 5.58; Ru 2.58 -4.56 -3.83; Ta -4.00 4.33 2.72; Ru 5.29 0.13 -3.82; Ru -0.16 -3.00 -5.99; Ru 2.57 1.69 -6.00; Ru -2.84 1.69 -5.99; Ru 6.60 -2.20 0.44; Ru 5.38 -4.55 0.40; Ru 2.54 -3.00 -5.99; Ru 3.92 -0.65 -5.96; N -1.44 0.49 7.02; N 0.63 -1.64 7.01; Ru -6.82 2.39 0.44; N 1.45 1.23 7.01; Ta -4.79 1.46 5.59; Ta -3.55 -3.58 5.59; Ta -1.06 5.07 5.58; N 5.60 -3.10 4.16; Ta 5.19 -1.42 5.59; N -2.28 -2.38 7.02; N -0.63 3.38 7.03; N 3.54 -0.93 7.02; N -6.46 1.97 4.20; Ru 5.29 -4.57 -3.84; Ru 6.64 -2.22 -3.82; Ru 1.21 -5.33 -5.99; Ta -3.96 4.35 5.60; Ru -6.86 4.00 -1.71; Ru -0.17 0.12 -8.14; Ru 5.28 1.70 -5.98; Ta -6.87 3.68 2.73; N -4.36 -0.23 7.03; N -3.53 2.65 7.03; Ta 0.23 0.02 8.45; Ru 1.16 -2.21 -8.10; Ru 2.55 0.15 -8.10; Ru 5.25 -3.00 -5.96; N -5.62 4.83 4.21; Ru -1.54 -2.25 -8.11; Ru -2.86 0.11 -8.09; Ru 1.19 2.47 -8.14; Ru -1.52 2.48 -8.14; Ta -2.68 -0.71 8.46; Ru 3.90 -5.34 -6.00; Ru 6.63 -0.66 -5.95; Ta -1.86 2.17 8.47; Ta -0.60 -2.86 8.44; Ta 1.04 2.90 8.46; Ta 2.31 -2.14 8.45; Ta 3.13 0.75 8.46; Ru 3.86 -2.19 -8.04; Ru -0.16 -4.56 -8.12; N -2.70 5.55 7.02; Ru 3.94 2.47 -8.11; Ru -4.20 2.49 -8.10; N 5.61 -3.10 7.02; Ta -6.88 3.63 5.60; Ru 2.52 -4.52 -8.11; Ru 5.29 0.15 -8.04; N -6.45 1.94 7.02; Ta -4.77 1.45 8.46; Ta -1.04 5.06 8.46; Ru 7.99 -4.58 -3.82; N -1.41 0.47 9.89; N 0.67 -1.68 9.85; N 1.49 1.25 9.89; N -5.61 4.83 7.02; Ta -5.60 -1.42 8.46; Ta -3.94 4.34 8.45; Ru 1.22 -0.55 -10.27; N -2.25 -2.41 9.85; Ru -1.53 -0.68 -10.27; Ru 7.97 -3.02 -5.98; Ru 6.61 -5.35 -6.00; Ru -0.18 1.70 -10.28; N -0.63 3.37 9.89; N 3.57 -0.93 9.89; Ru 6.59 -2.26 -8.04; Ru 5.22 -4.56 -8.10; Ru 2.55 1.72 -10.27; Ru -0.23 -3.01 -10.30; Ru -2.83 1.60 -10.27; N -3.53 2.65 9.85; N -4.34 -0.24 9.89; Ru 3.94 -0.57 -10.12; Ru 2.48 -2.86 -10.26; Ta 0.34 -0.03 11.34; Ta -6.86 3.62 8.45; N -2.71 5.53 9.85; Ru 1.17 -5.28 -10.30; Ta -2.62 -0.76 11.34; Ta -0.55 -2.90 11.31; Ru 5.36 1.67 -10.26; Ta -1.94 2.10 11.34; Ru 5.12 -2.96 -10.12; Ta 1.05 3.01 11.34; Ta 2.34 -2.17 11.34; N 5.63 -3.11 9.89; N -8.54 4.11 7.02; Ta 3.16 0.82 11.34; N -6.42 1.96 9.85; Ru 6.61 -0.75 -10.12; Ru 3.84 -5.32 -10.27; Ru 7.96 -4.58 -8.10; N -5.59 4.82 9.83; Ru 9.32 -5.35 -5.98; Ta -4.80 1.44 11.34; Ta -1.09 5.04 11.34; Ta -5.59 -1.43 11.34; Ta -3.98 4.31 11.31; Ru 6.46 -5.33 -10.27; Ru 7.84 -3.09 -10.26; Ta -8.94 5.78 8.46; N -8.50 4.12 9.85; Ta -6.84 3.67 11.31; Ru 9.32 -5.36 -10.30; Ta -8.91 5.82 11.34"}, "run_times": ["relaxations with the learned potential PET-MAD, which propose the guest's sites, 3 runs (96 to 187 atoms): 98 to 455 s each on 16 vCPUs (AMD EPYC, Intel Xeon).", "r²SCAN relaxation, 3 runs (96 to 97 atoms): 80 to 808 s each on 8 vCPUs (AMD EPYC, Intel Xeon).", "r²SCAN single point, with a search for lower electronic states, in the DFT code, 2 runs (96 atoms): 664 to 815 s each on 8 vCPUs (AMD EPYC).", "PBEsol stresses of the perfect crystal, for its lattice, in the DFT code (2 atoms): 13 s on 16 vCPUs (AMD EPYC).", "PBEsol single point, with a search for lower electronic states, in the DFT code, 2 runs (96 atoms): 564 to 578 s each on 8 vCPUs (AMD EPYC).", "RPBE stresses of the perfect crystal, for its lattice, in the DFT code (2 atoms): 13 s on 16 vCPUs (AMD EPYC).", "RPBE single point, with a search for lower electronic states, in the DFT code, 2 runs (96 atoms): 588 to 739 s each on 8 vCPUs (AMD EPYC).", "r²SCAN relaxation, 11 runs (187 to 188 atoms): 483 to 1,911 s each on 16 vCPUs (AMD EPYC, Intel Xeon, Intel Xeon 6975P-C).", "r²SCAN single point, with a search for lower electronic states, in the DFT code, 8 runs (187 to 188 atoms): 2,075 to 6,830 s each on 16 vCPUs (AMD EPYC, Intel Xeon, Intel Xeon 6975P-C, Intel Xeon Platinum 8259CL).", "PBEsol single point, with a search for lower electronic states, in the DFT code, 4 runs (187 to 188 atoms): 44 to 74 s each on one H100.", "PBEsol single point, with a search for lower electronic states, in the DFT code, 2 runs (187 atoms): 41 to 51 s each on one H200.", "RPBE single point, with a search for lower electronic states, in the DFT code, 4 runs (187 to 188 atoms): 52 to 83 s each on one H100.", "RPBE single point, with a search for lower electronic states, in the DFT code, 2 runs (187 atoms): 46 to 58 s each on one H200.", "r²SCAN relaxation (187 atoms): 22 s on one H200.", "r²SCAN relaxation, 6 runs (187 to 188 atoms): 21 to 49 s each on one H100.", "r²SCAN single point, with a search for lower electronic states, in the DFT code (187 atoms): 308 s on one H200.", "r²SCAN single point, with a search for lower electronic states, in the DFT code, 3 runs (187 to 188 atoms): 138 to 172 s each on one H100."]}